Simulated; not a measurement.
{"formula": "Pd4Au3Sb2", "space_group": "C2/m", "property": "Bader charges", "method": {"name": "r²SCAN, with Bader's analysis of the density", "program": "our DFT code", "known_error": "In our tests on over 100 crystals, our DFT code's and VASP's mean charges of an element differed by 0.01 e in the median, and by about 0.3 e at most, in perchlorates, where our DFT code's match a calculation with all the electrons."}, "notes": ["Sites are numbered by element in the order of the structure's list, and are given only where an element's atoms differ by 0.05 e or more.", "A Bader charge is not an oxidation state: in a salt it's usually smaller, and in an alloy it also counts how the atoms share the space.", "Our own script averages the atoms' charges, and gives any maximum of the density on a bond between two like atoms of a non-metal or metalloid to those atoms.", "Electrons between the atoms, as in an electride, count as an atom's unless the density has a maximum there.", "The values leave out spin–orbit coupling."], "values": {"mean_charges_e": {"Pd": -0.15, "Au": -0.21, "Sb": 0.61}, "charges_of_unlike_sites_e": {"Pd1": -0.09, "Pd2": -0.2, "Au1": -0.26, "Au2": -0.18}, "mean_basin_volumes_Å3": {"Pd": 16.3, "Au": 18.4, "Sb": 18.1}}, "structure": {"cell": {"a": 7.863, "b": 4.557, "c": 8.741, "beta": 90.25}, "sites": [["Pd", "4i", 0, 0, 0.6734], ["Pd", "4i", 0.3337, 0, 0.8736], ["Au", "2a", 0, 0, 0], ["Au", "4i", 0.3331, 0, 0.5395], ["Sb", "4i", 0.333, 0, 0.209]], "relaxed_in": "r²SCAN", "starting_structure": "a calculated one from the Alexandria database"}, "ground_state": {"method": "r²SCAN", "program": "our DFT code", "energy_above_hull_meV_per_atom": 81, "magnetic_order": "none"}, "notes_on_the_results": {"notes": ["The remaining notes are on the crystal's structure and ground state.", "The crystal's structure is within 0.1 Å of space group P-3m1."]}, "run_times": {"this_property": ["Our DFT code, r²SCAN single point with Bader charges (9 atoms, 605 k-points): 13 s on 16 vCPUs (AMD EPYC)."]}}